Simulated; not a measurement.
{"formula": "Al2O3", "space_group": "R-3c", "property": "point defect", "of": {"defect": "Mn on Al's site"}, "method": {"name": "HSE06 supercell at one k-point, with the atoms relaxed from where r²SCAN left them after a search in PBEsol, and corrected for its size, with r²SCAN's changes of energy in a larger supercell of 190 atoms", "program": "VASP 6.6.1, with our DFT code for the band gap and the permittivities, and pydefect 0.10.1 for the correction", "known_error": "Twelve levels of V to Ni in five semiconductors, none an oxide or halide, lay 0.2 eV too near the valence band on average and up to 0.75; those tests had no larger supercell and no relaxation in the hybrid. This method failed a later check on 3d metals on a host atom's site, though it would have passed without the cases in Ge. It missed 10 of 29 measured levels, and we allowed at most a fifth. With each missed one put at a band edge, it was off by 22% of the gap on average, and a guess of mid-gap by 22%. That leaves out 16 more, which it hadn't settled or hadn't been run for. Of the 14 in hosts other than Ge it missed 1, and was off by 9%, against that guess's 22%."}, "notes": ["Charges from +4 to −2 were calculated, in a supercell of 80 atoms whose images lie 9.5 Å apart. There, at one mean-value k-point, away from Γ, VASP relaxed 44 defect structures with PBEsol, and then, with r²SCAN, the best at each charge that the defect held. A relaxation stops, often at its first step in the second functional, once it is predicted to gain under 4 meV more in the first or 8 meV in the second, and that gain is counted. One that runs out of steps may have up to 50 meV left. The size correction (after Kumagai and Oba) uses a static permittivity of 9.3 to 11.3 by axis.", "Where Mn has a partly filled d or f shell, its levels are less sure, since its starting structures and spins come from semilocal functionals, and a hybrid too can misplace such a shell.", "Only the nearest neighbours are listed, so longer bonds may be left out.", "The remaining notes are on the crystal's structure and ground state.", "The gap in r²SCAN is typically 20 to 30% too narrow, by our tests."], "caution": "Some of these results are doubtful; see the notes after them.", "structure": {"cell": {"a": 4.759, "c": 12.995}, "sites": [["Al", "12c", 0, 0, 0.1481], ["O", "18e", 0.3064, 0, 0.25]], "relaxed_in": "r²SCAN", "starting_structure": "a measured one from the Crystallography Open Database"}, "values": {"host_band_gap_eV": 8.09, "stable_charges": [1, 0, -1], "transition_levels": [{"charges": "+1/0", "above_valence_band_eV": 2.63, "below_conduction_band_eV": 5.47}, {"charges": "0/-1", "above_valence_band_eV": 3.82, "below_conduction_band_eV": 4.28}], "capture_of_a_carrier": {"charge_before": 0, "captures": "electron", "zero_phonon_line_eV": 4.28, "relaxation_energy_eV": 1.72, "mean_phonon_energy_meV": 87, "huang_rhys_factor": 19.7, "classical_barrier_to_nonradiative_capture_eV": 0.95, "emission_peak_if_radiative_eV": 2.56, "emission_width_at_300_K_eV": 0.94}}, "ground_state": {"method": "r²SCAN", "program": "our DFT code", "energy_above_hull_meV_per_atom": 0, "magnetic_order": "none"}, "notes_on_the_results": {"notes": ["VASP then relaxed the perfect cell and six of the defect's structures in HSE06, on the same lattice. The perfect cell's atoms hardly moved. The valence-band top is the perfect cell's highest level, moved by r²SCAN's step from its k-point to the true top, and the gap of 8.1 eV is HSE06's by our DFT code.", "With r²SCAN, VASP also relaxed the states that are stable or nearly so in a larger supercell, of 190 atoms whose images lie 12.7 Å apart, and corrected them likewise. That changed their energies by −0.02 eV at +1, −0.01 eV at 0 and −0.06 eV at −1. HSE06 wasn't run in that cell, and its energies at those charges are given the same changes.", "As the Fermi level rises through the gap, the defect's charge goes from +1 to 0, then −1. (+1/0) lies 2.63 eV above the valence-band top and 5.47 eV below the conduction-band bottom. (0/−1) lies 3.82 eV above the valence-band top and 4.28 eV below the conduction-band bottom.", "Counting from the valence-band top, the study from r²SCAN's energies, in the same gap, has (+1/0) at 3.30 eV; (0/−1) at 4.27 eV.", "At a charge of +1, with three unpaired electrons and 96% of the atoms' spin on one Mn, it has 6 O at 1.86 to 1.93 Å, where Al had 6 O at 1.86 to 1.97 Å. At a charge of 0, with four unpaired electrons and 95% of the atoms' spin on one Mn, it has 6 O at 1.88 to 2.11 Å, where Al had 6 O at 1.86 to 1.97 Å. At a charge of −1, with five unpaired electrons and 95% of the atoms' spin on one Mn, it has 6 O at 1.98 to 2.22 Å, where Al had 6 O at 1.86 to 1.97 Å.", "The defect's own relaxation in HSE06 gained 0.74 eV at +4, 0.01 eV at +1, 0.01 eV at 0, 0.00 eV at −1 and 0.01 eV at −2.", "At a charge of 0 the defect can capture an electron from the conduction-band bottom, which frees 4.28 eV. The atoms then move, by 1.9 amu^½ Å in mass-weighted distance, and give 1.72 eV to phonons, so the emission peaks at 2.56 eV. Of that relaxation, 0.49 eV is the correction for the cell's size, mostly for the ions' polarisation beyond it. The motion and its forces are only those within the cell. By the forces that set off that motion, the phonons' mean energy is 87 meV, and so the Huang–Rhys factor is 20. That makes the band 0.91 eV wide at half its height in the cold, and 0.94 eV at 300 K. The two states' parabolas cross 0.95 eV up, which is the classical barrier to capture without light. Any error in HSE06's gap passes into these energies. Stiff modes rule the phonons' mean energy, so the Huang–Rhys factor is a lower bound. This isn't the light of a transition within Mn's own d or f shells, which wasn't calculated. In our one test, HSE06 put the emission of C in GaN 0.6 eV too low.", "HSE06 often makes so wide a gap too narrow, by a few tenths of an eV or, in the widest, by over 2 eV, so levels may lie further from one edge or both than is given, and one just inside the true gap may be missed.", "The functionals r²SCAN and HSE06 agree that this defect can turn positive (a donor level) or negative (an acceptor level), and that it is stable at a charge of +1, 0 and −1. A level counts here however deep it is, and needn't dope the crystal. Further charges may be stable in r²SCAN. The defect has no settled list of charges in DD-RSH-CAM. Of the levels that can be compared, (+1/0) differs most: r²SCAN and HSE06 put it 41% and 33% of the way up their gaps, and differ by 8% of the gap. Levels that aren't settled in DD-RSH-CAM are left out of this comparison, and the functionals may differ more on those. These results aren't independent: each hybrid starts from r²SCAN's structures and spins and tries no other charge, and r²SCAN takes HSE06's band edges.", "Across a series of dopants on Al's site in this crystal, r²SCAN, HSE06 and DD-RSH-CAM agree on the trend of the levels that all three give as values. Among 5 dopants, 13 pairs of those levels have the same charges and lie at least 5% of the gap apart in some functional, and all three put 13 of these pairs in the same order. That leaves out any level that one of them doesn't settle, on which they may agree less. On whether a dopant can turn positive, negative, both or neither anywhere in the gap, they agree for 6 of the 6 whose stable charges all three give."]}, "run_times": {"this_property": ["Our DFT code, r²SCAN single point (10 atoms, 100 k-points): 6 s on 4 vCPUs (Intel Xeon).", "Our DFT code, HSE06 single point with band energies (10 atoms, 4×4×4 k-mesh, bands at 1 k-point): 9 s on 16 vCPUs (AMD EPYC).", "Our DFT code, r²SCAN single point with band energies (10 atoms, 6×6×6 k-mesh, bands at 4 k-points): 5 s on 4 vCPUs (Intel Xeon).", "Our DFT code, r²SCAN DFPT Γ-point phonons, permittivity and Born charges with their ground state (10 atoms, 100 k-points, further k-points of its own for the field's response): 9 s on 16 vCPUs (AMD EPYC).", "pydefect, finite-size charge corrections, 52 runs: 2 to 3 s each on 4 vCPUs, summing to 1.9 min.", "Its runs, timed or not, include those on the perfect crystal, and the semilocal search for the defect's structures."]}}